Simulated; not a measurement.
{"formula": "EuFe2Cl8", "space_group": "P2/c", "property": "band gap", "method": {"name": "HSE06, without phonons or spin–orbit coupling", "program": "our DFT code", "known_error": "In our tests on three rock-salt chalcogenides of divalent europium, HSE06's gap was 1 to 1.5 eV narrower than the measured one, and we have no test on its other compounds."}, "notes": ["Whether the gap is direct is judged in the zone of the magnetic cell, which is twice as large as the crystal's primitive cell and folds its bands.", "With divalent europium this gap depends on the code: VASP's is usually about 0.3 eV narrower than our DFT code's.", "HSE06 can hold up moments and open a false gap in a compound that is really a metal, as many with one d electron or a mixed valence are.", "HSE06 with spin–orbit coupling isn't set up here for magnets.", "The remaining notes are on the crystal's structure and ground state.", "r²SCAN can make the volume of a compound of divalent Eu 5% too small.", "Going by its formulas, the lowest mixture of competing phases holds more trivalent Eu than the crystal does. r²SCAN binds that ion too weakly, and so puts the crystal too low against that mixture, by up to about 30 meV per atom.", "r²SCAN puts europium's filled 4f states too high, so the real gap may be much wider than r²SCAN's.", "r²SCAN+U+rVV10 can choose the wrong magnetic order, or give one to a crystal that really has none."], "caution": "The crystal's structure or ground state is in some doubt; see the notes after the results.", "structure": {"cell": {"a": 6.57, "b": 6.928, "c": 12.932, "beta": 92.63}, "sites": [["Eu", "2e", 0, 0.1702, 0.25], ["Fe", "4g", 0.1722, 0.2522, 0.9113], ["Cl", "4g", 0.1446, 0.1577, 0.6285], ["Cl", "4g", 0.2674, 0.4911, 0.3235], ["Cl", "4g", 0.2134, 0.3328, 0.0775], ["Cl", "4g", 0.3458, -0.0125, 0.871]], "relaxed_in": "r²SCAN+U+rVV10 (U = 2.5 eV on Fe)", "starting_structure": "a guess, made by putting other elements into another crystal's structure, and relaxing or resizing it with learned potentials"}, "values": {"band_gap_eV": 1.18, "gap_type": "direct", "least_direct_gap_eV": 1.18, "band_gap_with_spin_orbit_eV": null, "sizes_of_the_largest_moments_within_atomic_spheres_μB": {"Eu": 6.83, "Fe": 3.94, "Cl": 0.15}}, "ground_state": {"method": "r²SCAN+U+rVV10", "program": "our DFT code", "energy_above_hull_meV_per_atom": 64, "band_gap_eV": 0.25, "magnetic_order": "antiferromagnetic"}, "notes_on_the_results": {"notes": ["The remaining notes are on the crystal's structure and ground state.", "The crystal's relaxation moved far from the starting structure."]}, "run_times": {"this_property": ["Our DFT code, HSE06 single point with band energies, 2 runs (44 atoms, 4 k-points, spin-polarised): 52 s (bands at 6 k-points) and 98 s (bands at 5 k-points) on 32 vCPUs."]}}